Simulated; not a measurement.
{"formula": "MgCuGe", "space_group": "P4/nmm", "property": "optical response and colour of a metal", "method": {"name": "r²SCAN", "program": "dft", "known_error": "In our tests on 21 metals, its reflectance near 633 nm missed the measured one by 4 percentage points in the median, but by 19 to 28 in copper, TiN and AuAl₂, and in an earlier test by 38 in VN."}, "notes": ["The spectrum is that of independent particles, without local fields or spin–orbit coupling. The free electrons' damping isn't calculated, but taken as 0.1 eV. The transitions between bands are smeared by 0.1 eV, and their lifetimes, which would smooth peaks and dips, are left out.", "A reflectance is a flat surface's at normal incidence, and the colour is that of its mirror reflection in daylight. They and ε are means over polarisations. The film is free-standing and has that mean ε, and the sunlight is AM1.5G. The sphere is far smaller than the wavelength, and a value for a range is a mean over photon energy. The dip is the lowest clear local minimum from 390 to 750 nm, and its place is only rough.", "r²SCAN puts the filled d bands of Cu too high, so any transitions from them begin too low, in a true metal by some tenths of an eV.", "The lowest plasmon is taken as the first energy at which ε₁ rises through zero with an ε₂ under 2, or under 5 if that zero is sharp. The strongest peak of energy loss can lie far higher."], "structure": {"origin_choice": 2, "cell": {"a": 3.957, "c": 6.266}, "sites": [["Mg", "2c", 0.25, 0.25, 0.3223], ["Cu", "2a", 0.75, 0.25, 0], ["Ge", "2c", 0.25, 0.25, 0.7578]], "relaxed_in": "r²SCAN", "starting_structure": "a calculated one from the Alexandria database"}, "values": {"unscreened_plasma_energy_of_free_electrons_eV": 6.03, "least_unscreened_plasma_energy_over_polarisations_eV": 4.86, "polarisation_of_plasmon_and_onset": "across c", "lowest_plasmon_eV": 2.22, "interband_onset_eV": null, "width_of_clear_window_above_plasmon_eV": 0.0, "reflectance_percent": {"450 nm": 39, "550 nm": 24, "633 nm": 56, "650 nm": 59}, "permittivity_at_633_nm": {"ε1": -2.7, "ε2": 6.6}, "dip_in_reflectance": {"wavelength_nm": 530, "reflectance_percent": 21}, "interband_ε2": {"0.5 eV": 41, "0.75 eV": 21, "1 eV": 15, "1.25 eV": 17, "1.5 eV": 13, "2 eV": 6.0, "3 eV": 21, "5 eV": 6.9}, "plasmonic_quality_−ε1/ε2_at_633_nm": 0.4, "colour_CIELAB": {"L*": 64, "a*": 31, "b*": -7, "C*": 32}, "sunlight_absorbed_by_an_opaque_piece_percent": 40, "daylight_through_a_10_nm_film_percent": 57, "width_of_hyperbolic_range_eV": 0.0, "absorption_of_a_small_sphere_in_water_um2_per_um3": {"400 to 700 nm": 17, "700 to 1350 nm": 6.2}, "mean_interband_ε2_from_800_to_2500_nm": 20}, "ground_state": {"method": "r²SCAN", "program": "dft", "energy_above_hull_meV_per_atom": 7, "magnetic_order": "none"}, "notes_on_the_results": {"notes": ["The free electrons' plasma energy is 6.03 eV (6.5 across c and 4.9 along c). The plasmon is given for light polarised across c, where the crystal conducts best. With the transitions between bands, the lowest plasmon lies at 2.22 eV, where that polarisation's ε₁ rises through zero and ε₂, with the free electrons' part, is 3.2. With such a loss a zero counts only if its width is under a fifth of its energy, and this one's width is 0.32 eV. By axis, the lowest plasmons are: 2.22 eV across c and none under 8 eV (a zero at 1.74 eV is too damped) along c.", "Up to 8 eV, the mean ε₂ of the transitions between bands has a local peak of 22 at 3.2 eV. For light polarised across c, the ε₂ of the transitions between bands is already over 1 at 0.3 eV, the lowest energy that is looked at, so no onset is given. It is over 1 at the plasmon, so no clear window, in which it would stay under 1, opens there.", "At 633 nm, by axis, ε is −5.4 + 4.2i across c and 2.8 + 11i along c. Depending on the polarisation, it reflects 64% across c and 40% along c, a contrast of 24 points.", "Between 0.5 and 5 eV, a small sphere of it in water absorbs with its most prominent peak at 2.06 eV, where its cross-section for each volume is 44 μm² per μm³ and ε is −3.1 + 3.7i for the polarisation that absorbs most. By 5 eV that cross-section has risen further, to 70. The sphere's plasmon needs ε₁ near −3.5 and a small ε₂.", "From 1.75 eV to 2.21 eV, ε₁ is negative for one polarisation and positive for another, and that is the widest of several such stretches. But to count as hyperbolic it has to be larger in size than ε₂ in both, and no such range is 0.05 eV wide. Within that stretch it comes nearest at 2.16 eV, where ε is −1.1 + 3.4i across c and 3.1 + 10i along c."]}, "run_times": {"this_property": ["r²SCAN single point with independent-particle optics (6 atoms, 640 k-points, 320-point k-mesh for the optics, 74 bands, k·p interpolation between the k-points): 49 s on 4 vCPUs (AMD EPYC)."]}}